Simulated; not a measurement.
{"formula": "Rb3Au3Cl8", "space_group": "C2/c", "property": "Mössbauer parameters", "of": {"nucleus": "197Au"}, "method": {"name": "r²SCAN+rVV10", "program": "dft", "known_error": "Those of linear gold(I) were 11 to 38% too small, and those of square-planar gold(III) up to 1.9 mm/s off, most of all where the measured one is near zero."}, "notes": ["Spin–orbit coupling is left out, which can move the gradients at and beside Au. In our tests it moved some heavy elements' by next to nothing, and Bi's in Bi₂Se₃ by over half."], "caution": "The crystal's structure or ground state is in some doubt; see the notes after the results.", "values": {"sites": {"Au1": {"isomer_shift_mm_per_s": null, "quadrupole_splitting_mm_per_s": 0.51, "Vzz_1e21_V_per_m2": 4.6, "asymmetry": 0.48, "Vzz_axis": "at 80° to its shortest bond (to Cl)"}, "Au2": {"isomer_shift_mm_per_s": null, "quadrupole_splitting_mm_per_s": -3.57, "Vzz_1e21_V_per_m2": -33.5, "asymmetry": 0.15, "Vzz_axis": "towards a neighbouring Cl"}}}, "structure": {"cell": {"a": 11.713, "b": 7.483, "c": 17.843, "beta": 99.93}, "sites": [["Rb", "4e", 0, 0.0147, 0.25], ["Rb", "8f", 0.1824, 0.5119, 0.5742], ["Au", "4a", 0, 0, 0], ["Au", "8f", 0.1099, 0.4966, 0.8049], ["Cl", "8f", 0.0365, 0.2909, 0.8801], ["Cl", "8f", 0.0661, 0.2226, 0.426], ["Cl", "8f", 0.1842, 0.0181, 0.0756], ["Cl", "8f", 0.2079, 0.3006, 0.2426]], "relaxed_in": "r²SCAN+rVV10", "starting_structure": "a measured one from the Crystallography Open Database"}, "ground_state": {"method": "r²SCAN+rVV10", "program": "dft", "energy_above_hull_meV_per_atom": 0, "magnetic_order": "none"}, "notes_on_the_results": {"notes": ["The parameters are for atoms at rest. Velocities are for the γ ray of 77.3 keV. The splitting has the sign of eQVzz, for the ground level's tabulated quadrupole moment Q of +547 mb (Stone, IAEA, INDC(NDS)-0833, 2021). A site's number counts its element's sites in the structure's order.", "At Au1 the isomer shift comes out as −0.21 mm/s.", "At Au2 the isomer shift comes out as −0.13 mm/s.", "By Löwdin's projections in the DFT code, Au1's d orbitals hold 9.33 electrons, and dxy + dx²−y² − (dxz + dyz)/2 − dz² is −0.48, with z along the axis of Vzz; Au2's d orbitals hold 9.64 electrons, and dxy + dx²−y² − (dxz + dyz)/2 − dz² is +0.26, with z along the axis of Vzz. These counts move charge from anions to cations, so they compare only between sites with like neighbours, and to about 0.03 electron. A positive imbalance makes Vzz more positive, but uneven p orbitals, which aren't counted, often outweigh it.", "The isomer shift is against a source in Pt, from the density at the nucleus by a straight line that is fitted to the measured shifts of 12 sites. It misses those by nearly a fifth of their range, so the shift isn't given as a value.", "The remaining notes are on the crystal's structure and ground state.", "Its volume ends 6% smaller than in the measured structure from which it began, which is beyond the usual error.", "In our tests on compounds of Rh, Ir, Pd, Pt or Au with oxygen or a halogen, so narrow a gap in r²SCAN+rVV10 was typically 45 to 65% narrower than HSE06's, which may itself be too wide."]}, "run_times": {"this_property": ["r²SCAN+rVV10 single point with electric field gradients (28 atoms, 64 k-points): 1.8 min on 4 vCPUs (Intel Xeon).", "r²SCAN+rVV10 single point (28 atoms, 64 k-points): 36 s on 16 vCPUs (AMD EPYC).", "Together these used 17 vCPU-minutes."]}}